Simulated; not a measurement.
{"formula": "Rb3Y2ScS6", "space_group": "C2/m", "property": "electric field gradients and quadrupole couplings", "method": {"name": "r²SCAN+rVV10", "program": "dft", "known_error": "In our tests on 74 crystals, 83 quadrupole couplings of various elements lay typically 10% from the measured ones, and within 25% four times in five, though small ones can be far off."}, "notes": ["The gradients are for atoms at rest. Vzz is the tensor's principal value of largest size. A coupling is the size of eQVzz/h, for the isotope's tabulated quadrupole moment Q (Stone, IAEA, INDC(NDS)-0833, 2021). A site's number counts its element's sites in the structure's order.", "The remaining notes are on the crystal's structure and ground state.", "The gap in r²SCAN+rVV10 is typically 20 to 30% too narrow, by our tests."], "structure": {"cell": {"a": 6.886, "b": 11.926, "c": 7.933, "beta": 106.84}, "sites": [["Rb", "2a", 0, 0, 0], ["Rb", "4g", 0, 0.3309, 0], ["Y", "4h", 0, 0.1665, 0.5], ["Sc", "2d", 0, 0.5, 0.5], ["S", "4i", 0.2428, 0, 0.6914], ["S", "8j", 0.224, 0.3395, 0.6903]], "relaxed_in": "r²SCAN+rVV10", "starting_structure": "a calculated one from the Alexandria database"}, "values": {"sites": {"Rb1": {"Vzz_1e21_V_per_m2": -7.84, "asymmetry": 0.01, "isotope": "87Rb", "quadrupole_coupling_size_MHz": 25.3, "highest_NQR_line_MHz": 12.7}, "Rb2": {"Vzz_1e21_V_per_m2": -7.7, "asymmetry": 0.01, "isotope": "87Rb", "quadrupole_coupling_size_MHz": 24.9, "highest_NQR_line_MHz": 12.4}, "Y": {"Vzz_1e21_V_per_m2": 2.5, "asymmetry": 0.03}, "Sc": {"Vzz_1e21_V_per_m2": 0.41, "asymmetry": 0.21, "Vzz_axis": "at 52° to its shortest bond (to S)", "isotope": "45Sc", "quadrupole_coupling_size_MHz": 2.16, "highest_NQR_line_MHz": 0.461}, "S1": {"Vzz_1e21_V_per_m2": 1.29, "asymmetry": 0.1, "isotope": "33S", "quadrupole_coupling_size_MHz": 2.16, "highest_NQR_line_MHz": 1.08}, "S2": {"Vzz_1e21_V_per_m2": 1.27, "asymmetry": 0.15, "isotope": "33S", "quadrupole_coupling_size_MHz": 2.13, "highest_NQR_line_MHz": 1.07}}}, "ground_state": {"method": "r²SCAN+rVV10", "program": "dft", "energy_above_hull_meV_per_atom": 8, "magnetic_order": "none"}, "run_times": {"this_property": ["r²SCAN+rVV10 single point with electric field gradients (12 atoms, 160 k-points): 11 s on 16 vCPUs (Intel Xeon)."]}}